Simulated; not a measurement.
{"formula": "MnRh5", "space_group": "P4/mmm", "property": "magnetic ground state among collinear orders", "method": {"name": "r²SCAN", "program": "dft", "known_error": "On metals of V to Ni other than oxides and halides in our tests, it told rightly whether a magnet has a net moment or is an antiferromagnet in 82 of 96, made strong magnets' net moments 14% too large on average, and gave moments to 13 of 22 that have no magnetic order. Its competing phases and elements may have used any of our builds. Put on one zero, their energies agreed within 0.13 meV per atom in nine of ten, but about one magnetic run in fifty ended in another state."}, "notes": ["The moments are spins alone, and a site's is that within a sphere whose radius is about 0.4 of its atom's shortest bond.", "A label such as Rh2 counts that element's sites, in the structure's order.", "Plain r²SCAN's moments in the antiferromagnetic metals that we tested were about right where the measured ones are large, but 1 to 2 μB too high where those are about 2 μB or less. Plain r²SCAN also gives moments, small or large, to many metals that have no magnetic order."], "caution": "Some of these results are doubtful; see the notes after them.", "values": {"magnetic_order": "antiferromagnetic", "kind_of_order_is_decided_in_this_method": true, "net_moment_μB_per_formula_unit": 0.0, "site_moments_μB": {"Mn": [3.61, -3.61], "Rh2": [0.06, -0.06]}, "list_of_orders": [{"order": "the ground state's order (spins opposed in all of the Mn–Mn pairs at 2.71 Å, none at 3.83 Å and none at 11.25 Å)", "energy_meV_per_magnetic_atom": -219}, {"order": "spins opposed in all of the Mn–Mn pairs at 2.71 Å, none at 3.83 Å and half at 11.25 Å", "energy_meV_per_magnetic_atom": -217}, {"order": "spins opposed in all of the Mn–Mn pairs at 2.71 Å, none at 3.83 Å and all at 11.25 Å", "energy_meV_per_magnetic_atom": -197}, {"order": "spins opposed in half of the Mn–Mn pairs at 2.71 Å, all at 3.83 Å and all at 11.25 Å", "energy_meV_per_magnetic_atom": -123}, {"order": "parallel spins", "energy_meV_per_magnetic_atom": 0}]}, "structure": {"cell": {"a": 2.699, "c": 11.259}, "sites": [["Mn", "1a", 0, 0, 0], ["Rh", "1d", 0.5, 0.5, 0.5], ["Rh", "2g", 0, 0, 0.3322], ["Rh", "2h", 0.5, 0.5, 0.1633]], "relaxed_in": "r²SCAN", "starting_structure": "a calculated one from the Alexandria database"}, "ground_state": {"method": "r²SCAN", "program": "dft", "energy_above_hull_meV_per_atom": 32}, "notes_on_the_results": {"notes": ["By their coarse meshes of k-points, the list's energies can be several meV off.", "Another structure of this formula, one from Alexandria in space group Cmmm, lies 13 meV per atom below the crystal.", "Spins are opposed in all of the Mn–Mn pairs at 2.70 Å and in none at 3.82 Å. The spins form alternating (110) layers, 1.9 Å apart.", "This is the lowest state found from nine collinear starts. The list's distances and energies, per Mn, are from rougher runs with fewer k-points, on the structure relaxed from parallel spins. With the two compared states relaxed and with the full k-points, this state lies 226 meV per Mn below parallel spins. The list leaves out further states, from −117 up."]}}